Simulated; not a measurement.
{"formula": "CsNi2F6", "space_group": "Fd-3m", "property": "lattice thermal conductivity", "of": {"temperature_K": 300}, "method": {"name": "the phonons' Boltzmann equation with three-phonon, four-phonon and isotope scattering but none by electrons or spins, and wave-like tunnelling between branches, on forces from r²SCAN+U", "program": "The DFT code, phono3py 4.13 and FourPhonon 1.3, with our own scripts for the force constants", "known_error": "In our test on six metals, against the lattice's part in published calculations that have the electrons' scattering, three came within 15% and three were about 2 to 4 times too high, and four carbides and nitrides that we checked for their high values were 4 to 9 times too high."}, "notes": ["The crystal is taken as perfectly ordered, and any mixing of its elements on one kind of site, as in a solid solution, would usually lower the conductivity, and greatly if their masses differ widely.", "The conductivity is a mean over directions, for the perfect lattice as it is at 0 K, whether or not that survives to this temperature.", "The force constants were fitted to the forces in 38 randomly displaced supercells, without the long-range forces of Born charges, which need a gap.", "The forces are those of the ferromagnetic state that was calculated, at 0 K. Heat that the spins carry is left out, and so is their scattering of phonons. That scattering would lower the lattice's part, above all where the spins are disordered.", "The strongest bonds set the cubic forces' share, which says little of a loosely held atom.", "The carriers' medians are weighted by the heat that each mode carries, and that of the free path needn't be the product of the other two. These medians follow whichever modes still carry the heat, so more scattering can raise them.", "Branches are counted from the lowest at each wavevector.", "The phonons' mesh has 343 wavevectors, and a listed mode's share of the heat is that of all its equivalent wavevectors together. The modes nearest Γ also stand for the longer waves that the mesh misses, so their shares, and those of the lowest frequencies, depend on the mesh. The four-phonon rates are sampled at random, so the lifetime and share of a mode that is scattered mostly that way can be far off.", "Tunnelling between branches is in the conductivity, and is left out of the shares of the heat and of the medians.", "The heat capacity and the diffusivity too are the vibrations' alone.", "The supercells' electrons are smeared by 0.2 eV, which weakens any anomaly that comes from the Fermi surface.", "Wavevectors q are in the reciprocal axes of the conventional cell.", "The remaining notes are on the crystal's structure and ground state.", "r²SCAN+U can choose the wrong magnetic order, or give one to a crystal that really has none."], "caution": "Some of these results are doubtful; see the notes after them.", "values": {"conductivity_W_per_m_K": 2.0, "isotopically_pure_conductivity_W_per_m_K": 2.0, "conductivity_in_100_nm_grains_W_per_m_K": 1.9, "frequency_below_which_heat_is_carried_in_100_nm_grains_cm-1": {"50%": 123, "90%": 363}, "percent_of_heat_by_the_lowest_three_branches_in_100_nm_grains": 25, "lattice_thermal_diffusivity_mm2_per_s": 0.82, "isochoric_heat_capacity_MJ_per_m3_K": 2.47, "heat_carriers": {"median_free_path_nm": 1.8, "median_speed_km_per_s": 2.0, "median_lifetime_ps": 1.1, "percent_of_heat_capacity_that_carries_half_the_heat": 8.3}, "frequency_below_which_heat_is_carried_cm-1": {"50%": 103, "90%": 347}, "percent_of_heat_by_frequency_cm-1": {"0 to 50": 32, "50 to 100": 17, "100 to 150": 11, "150 to 200": 9, "200 to 250": 6, "250 to 300": 9, "300 to 350": 6, "350 to 400": 1, "400 to 450": 4, "over 450": 4}, "percent_of_heat_by_branch": {"1": 14, "2": 14, "3": 5, "4": 0, "5": 1, "6": 1, "7 to 54": 67}, "modes_that_carry_the_most_heat": [{"branch": 2, "at": "q = (1/7, 1/7, 1/7)", "equivalent_wavevectors": 8, "frequency_cm-1": 21, "speed_km_per_s": 2.3, "lifetime_ps": 21, "percent_of_heat": 6.0}, {"branch": 1, "at": "q = (1/7, 1/7, 1/7)", "equivalent_wavevectors": 8, "frequency_cm-1": 21, "speed_km_per_s": 2.3, "lifetime_ps": 21, "percent_of_heat": 6.0}, {"branch": 1, "at": "q = (2/7, 0, 0)", "equivalent_wavevectors": 6, "frequency_cm-1": 23, "speed_km_per_s": 2.0, "lifetime_ps": 21, "percent_of_heat": 3.2}, {"branch": 2, "at": "q = (2/7, 0, 0)", "equivalent_wavevectors": 6, "frequency_cm-1": 23, "speed_km_per_s": 2.0, "lifetime_ps": 21, "percent_of_heat": 3.2}, {"branch": 3, "at": "q = (1/7, 1/7, 1/7)", "equivalent_wavevectors": 8, "frequency_cm-1": 36, "speed_km_per_s": 3.0, "lifetime_ps": 6.7, "percent_of_heat": 3.0}, {"branch": 2, "at": "q = (2/7, 2/7, 0)", "equivalent_wavevectors": 12, "frequency_cm-1": 32, "speed_km_per_s": 1.8, "lifetime_ps": 11, "percent_of_heat": 1.9}, {"branch": 1, "at": "q = (2/7, 2/7, 0)", "equivalent_wavevectors": 12, "frequency_cm-1": 31, "speed_km_per_s": 1.6, "lifetime_ps": 11, "percent_of_heat": 1.6}, {"branch": 3, "at": "q = (2/7, 0, 0)", "equivalent_wavevectors": 6, "frequency_cm-1": 40, "speed_km_per_s": 2.4, "lifetime_ps": 6.9, "percent_of_heat": 1.4}], "heat_capacity_weighted_anharmonic_linewidth_percent_of_frequency": 4.1, "cubic_forces_at_classical_thermal_displacements_percent_of_harmonic": 24, "four_phonon_percent_of_heat_carrying_phonons_scattering": 16, "tunnelling_percent_of_conductivity": 36}, "structure": {"origin_choice": 2, "cell": {"a": 10.156}, "sites": [["Cs", "8a", 0.125, 0.125, 0.125], ["Ni", "16d", 0.5, 0.5, 0.5], ["F", "48f", 0.4319, 0.125, 0.125]], "relaxed_in": "r²SCAN+U (U = 2.4 eV on Ni)", "starting_structure": "a calculated one from the Materials Project"}, "ground_state": {"method": "r²SCAN+U", "program": "dft", "energy_above_hull_meV_per_atom": 0, "magnetic_order": "ferromagnetic"}, "notes_on_the_results": {"notes": ["In r²SCAN+U the crystal has no gap, or one of under 0.1 eV. Heat that electrons carry, which is most of a good metal's, is left out, and so is their scattering of phonons. In our test, InAs, InSb and black phosphorus, whose calculated gaps are under 0.1 eV, came within 13% of their measured conductivities. Cu, TiC and θ-TaN came within 15% of the lattice's part in published calculations that have that scattering, but W was 4 times as high. Al was about 2 to 3.5 times as high as published even without it. TiN, HfN, TaC and NbC, which were checked for their high values, were 4 to 9 times as high as published lattice parts.", "The conductivity would be 15% higher without four-phonon scattering, and unchanged in the relaxation-time approximation.", "Our own correction for the longest sound waves, which phono3py's mesh samples poorly, gives 6% of the conductivity.", "The grains' walls are taken to scatter every phonon. The conductivity in grains includes 0.72 W/(m K) of tunnelling, which was calculated again with the walls' scattering added to the modes' widths.", "Tunnelling isn't calculated again for the mean values without four-phonon scattering and with one isotope of each element, but is held at 0.72 W/(m K).", "By the fitted force constants, the lowest optical mode at Γ is 54 cm⁻¹, with 99% of its kinetic energy on Cs; and the lowest mode of the waves that double the cell, at X, is 29 cm⁻¹, with 42% of its kinetic energy on Cs, 41% on F and 16% on Ni. Under 40 cm⁻¹ the fit can be off by tens of cm⁻¹, and can hide a weak instability. A mode can be low because its atoms are heavy, so these shares needn't show which atom is held most loosely.", "At 300 K its phonons are strongly damped. Heat then also shifts their frequencies, which is left out, and can change the value by a third or more.", "A separate calculation of its harmonic spectrum, by frozen waves, found no imaginary mode at its own wavevectors.", "The remaining notes are on the crystal's structure and ground state.", "The crystal's relaxation began in space group Imma with 18 atoms in the primitive cell, and ended within 0.03 Å of the higher symmetry of space group Fd-3m.", "The crystal comes out as a metal with its U, which suits insulators: a U favours moments, and an order of charges or orbitals that would open a gap can be missed."]}, "run_times": {"this_property": ["Drawing of randomly displaced supercells: 1 s on 4 vCPUs (AMD EPYC).", "r²SCAN+U single point, 42 runs (spin-polarised): from 49 s (54 atoms, 24 k-points) to 7.3 min (90 atoms, 50 k-points) on 16 vCPUs (AMD EPYC), summing to 83 min.", "phono3py and FourPhonon, phonon Boltzmann transport with three-phonon scattering and randomly sampled four-phonon processes, after a fit of force constants to given forces (18 atoms, 343 three-phonon q-points): 50 s on 16 vCPUs (AMD EPYC).", "Together these used 22 vCPU-hours."]}}